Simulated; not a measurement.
{"step": "Al(CH3CH(CH2)CH3)2F* → Al(CH3CH(CH2)CH3)2* + F*", "abbreviations": {"CH3CH(CH2)CH3": "isobutyl, C4H9"}, "face": "CoAl(110)", "about": "Part of a network of reactions for the thermal atomic layer deposition of CoAl on itself. The slab was cut from the crystal at rev-vdW-DF2's lattice (a = 2.839 Å), and is 6.2 Å thick, with its lowest 50% of atoms held and Al and Co outermost. It's the face that NiAl and RhAl have lowest in rev-vdW-DF2, and its surface energy is 5% above that of CoAl's own lowest, (210), at the middle of the film's range of chemical potentials. In rev-vdW-DF2's tests of this slab with Cl, CO and an adatom, a finer k-mesh than the energies' moved an energy of adsorption by up to 0.02 eV (0.8%), a wider cell (where the site was the same) by 0.006 eV (0.3%), and more held layers by 0.04 eV (1.9%), where the percentages are of those energies' mean size. The clean slab has no moment in rev-vdW-DF2, but r²SCAN+rVV10 has a magnetic state that is 41 meV an atom lower, which isn't used.", "method": "Plane-wave PAW DFT in our DFT code. rev-vdW-DF2 made the structures and vibrations, from starts that learned potentials proposed, and r²SCAN+rVV10, optB88-vdW and RPBE are single points on those structures. optB88-vdW is close kin to rev-vdW-DF2, so their agreement shows little, and RPBE has no dispersion, so it binds large fragments too weakly. A star marks what is adsorbed. Each fragment is alone in its cell on a clean face, where a film that grows is crowded and rough. Energies are electronic, with no zero-point energy unless they say so. The slab is Al56Co56, with its lowest 56 atoms held, in a cell of 1.60 nm² by 25 Å, with a dipole correction. Its k-mesh is 2×2 shifted for structures and 2×2 shifted for energies, which are extrapolated from a Gaussian smearing of 0.2 eV. Each energy had a search for lower electronic states. rev-vdW-DF2's also tested for a magnet, and the other methods have spin only where it found one. Wavenumbers are with the slab held still, so by the reduced mass the stretch of a bond to one of its atoms is too low, by up to about half where that atom is much the lighter. Reactants and products are each at their lowest found, and apart, from runs that aren't among those timed here. Free molecules and solids were relaxed in rev-vdW-DF2 too, in cells and meshes of their own, and each method has one cutoff for them and the slab. Atoms count as bonded within 1.22 times the sum of their covalent radii plus 0.1 Å, and hollows of different stacking aren't told apart.", "search": "The learned potential PET-MAD began 18 scans and 40 guesses with the bonds half made, and refined the lowest, which it also tried at 24 other places. Another learned potential climbed from 32 copies of the lowest tops. DFT tried 3 of the lowest paths, and a lower one may exist. Moves between sites and conformers are taken to be faster than the step. One calculator jumped between all these structures, which is the likely cause of any warning on its trajectory's energy.", "known_errors": ["Against 15 barriers of small molecules on Ru, Rh, Ir and NiAl, derived from measurements (three are those of functionals that match molecular beams, one of them RPBE), the mean absolute error was 0.41 eV (46% of the mean size) in rev-vdW-DF2, 0.50 (55%) in r²SCAN+rVV10, 0.35 (39%) in optB88-vdW and 0.16 (18%) in RPBE. On average rev-vdW-DF2 put the 7 from the gas 0.56 eV (77%) too low, the 5 splittings on the surface 0.29 eV (31%) too low and the 3 recombinations 0.28 eV (22%) too high. In rev-vdW-DF2, 29 differences between them of over 0.2 eV (0.87 on average) were 58% off, and 86% had the right sign. So rev-vdW-DF2 missed our pass mark (0.2 eV and 25%, with differences under 50% off and 85% right in sign). RPBE met it. Trends between faces are barely tested. No measured case had a halogen, a precursor or a large ligand, or was on Mo or a silicide.", "In all 26 whole reactions that were checked against tabulated enthalpies (of metal halides, carbonyls and RuO₄), all four methods put the way from the gaseous precursor to the film too far uphill, by a mean 1.6 to 1.9 eV a molecule (47% to 57% of the mean size). Their spread doesn't show this error, and how it's shared among the steps is unknown.", "A random 162 steps were searched again on PET-MAD alone, about three times as hard and from another seed. In rev-vdW-DF2 its top was over 0.1 eV lower (about 14% of a typical barrier) in 24, and that much higher in 11. Only 10 of the lower ones were converged saddles that lead to the products, and those were at most 0.5 eV lower.", "As a test of the program alone, VASP made r²SCAN+rVV10 single points on the same structures for 1099 steps of smaller fragments without spin. Its barriers differed from our DFT code's by a mean 0.004 eV (0.6% of their mean size), and by at most 0.03."], "outcome": "On the lowest proposed path DFT couldn't converge this step's saddle, so the barrier is only an estimate, which may be too high or too low. The top is no stationary point: DFT relaxed it with its reacting coordinates held where PET-MAD's path was highest, and with springs on any other bond within the adsorbate that was about to part. ", "reaction_energy_eV": {"rev-vdW-DF2": 0.5, "r²SCAN+rVV10": 0.41, "optB88-vdW": 0.51, "RPBE": 0.52, "range": "0.11 eV, 23% of their mean size (0.10 eV without RPBE)", "signs": "agree"}, "in_rev-vdW-DF2": {"apart": {"Al(CH3CH(CH2)CH3)2F*": "Al to 1 Al and 1 Co; F to 1 Al", "Al(CH3CH(CH2)CH3)2*": "Al to 1 Co", "F*": "F to 1 Al and 1 Co"}, "at_the_top": {"bonds_to_the_slab_Å": {"Al1–Co(s)": [2.35, 2.41], "Al1–Al(s)": [2.75, 2.79], "C15–Co(s)": [2.14], "C15–Al(s)": [2.54], "F28–Al(s)": [1.78]}, "own_bonds_Å": {"Al1–C2": 1.98, "C2–C5": 1.54, "C5–C7": 1.53, "C5–C11": 1.53, "Al1–C15": 2.41, "C15–C18": 1.54, "C18–H19": 1.15, "C18–C20": 1.53, "C18–C24": 1.52}, "bader_charge_e": -0.3, "bader_charges_e": {"Al1": 1.79, "C2": -0.67, "C5": 0.08, "C7": 0.02, "C11": 0.03, "C15": -0.4, "C18": 0.07, "C20": 0.02, "C24": 0.01, "F28": -0.88}, "work_function_eV": {"clean": 5.01, "with_it": 4.51}, "d_band_centre_of_the_bonded_atoms_when_clean_eV": -0.72, "largest_move_of_a_slab_atom_Å": 0.23, "wavenumbers_cm-1": "126i 27 31 55 66 73 88 112 120 142 156 177 196 206 213 228 234 243 270 303 356 371 385 417 422 446 522 625 647 684 800 808 864 895 921 930 937 940 992 1025 1042 1056 1122 1139 1151 1155 1181 1227 1242 1300 1301 1303 1346 1348 1365 1366 1382 1416 1418 1423 1433 1436 1440 1445 1448 1450 2409 2694 2722 2854 2901 2905 2909 2922 2929 2943 2961 2970 2985 2989 2995 3003 3003 3006"}}, "notes": ["Whatever has over nine atoms other than H is in a wider cell than the rest. Each energy is taken against its own cell's clean slab.", "No barrier was sought between the gas and its adsorbed state."], "run_times": ["a search for a fragment's poses with the learned potential PET-MAD (140 atoms): 949 s on 16 vCPUs (AMD EPYC).", "a search for a step's saddles with the learned potential PET-MAD (140 atoms): 810 s on 16 vCPUs (AMD EPYC).", "rev-vdW-DF2 search for a saddle and its ends in our DFT code, with the learned potential PET-MAD choosing the steps, 2 runs (140 atoms): 166 to 1,806 s each on 16 vCPUs (AMD EPYC).", "rev-vdW-DF2 relaxation of a slab in our DFT code (112 atoms): 90 s on 16 vCPUs (AMD EPYC).", "rev-vdW-DF2 single point on a slab in our DFT code, with a search for lower electronic states, 3 runs (112 to 140 atoms): 39 to 1,306 s each on 16 vCPUs (AMD EPYC).", "r²SCAN+rVV10 single point on a slab in our DFT code, with a search for lower electronic states, 2 runs (112 to 140 atoms): 229 to 475 s each on 16 vCPUs (AMD EPYC, Intel Xeon).", "optB88-vdW single point on a slab in our DFT code, with a search for lower electronic states, 2 runs (112 to 140 atoms): 59 to 155 s each on 16 vCPUs (AMD EPYC, Intel Xeon).", "RPBE single point on a slab in our DFT code, with a search for lower electronic states, 2 runs (112 to 140 atoms): 37 to 114 s each on 16 vCPUs (AMD EPYC, Intel Xeon).", "searches for saddles and their ends with a learned potential, and not DFT (140 atoms): 37 s on one shared H100.", "rev-vdW-DF2 force constants of an adsorbate by finite differences in our DFT code, 5 runs (140 atoms): 630 to 1,280 s each on 16 vCPUs (AMD EPYC, Intel Xeon)."]}